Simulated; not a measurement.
{"material": "amorphous SiO₂/largely crystalline HfO₂ with an oxide layer of 75% Gd and 25% Ra", "family": "dipole layers between amorphous silica and largely crystalline hafnia", "design": {"dopant": "Gd", "codopant": "Ra", "share": 25}, "added_cations_1e14_per_cm2": {"Gd": 5.44, "Ra": 1.81}, "method": "Learned potentials made this structure. NEP89 quenched the two films, and PET-MAD relaxed them, and then, with every mass set to 25 u, melted the middle of the stack at 5000 K, held it at 3200 K for 4.5 ps, cooled it to 1400 K in 9 ps and then to 100 K, and relaxed it. r²SCAN in VASP at 420 eV (PAW, Γ point, dipole correction) then relaxed it for up to 12 steps, towards 0.12 eV/Å. Atoms tagged 0 stayed where the potentials put them, and those tagged 2 moved as one body. A threshold shift is the vacuum step of a blank, which is the same stack with a layer of HfO₂, less this stack's. The learned potential is poor for open 4f shells, so it melted Y in place of Gd, and only the DFT relaxation tells the two apart. There Gd is trivalent, with its 4f electrons held in the core, so their levels are left out of the gap. Our DFT code has no PAW file of Eu, Gd or Yb with 4f in the core, so VASP calculated these cells. The undoped ones are our DFT code's.", "check_against_measurements": "This method missed its check: for six elements, differences between mean shifts were 0.32 V off, where 0.25 was allowed and predicting no change gives 0.44. That supports a large change's direction, and not its size. The other quantities are unchecked. Measured with Gd alone, in other stacks: about −0.35 V from a cap of unknown dose, though +0.11 V without the gate's silicon overlayer (Caraveo-Frescas et al., Applied Physics Letters, 2012). No measured shift was compared for Ra.", "limits": "There is no silicon channel, gate metal or fixed charge, and the layer was put at the interface by hand. The potentials have no explicit long-range electrostatics. PET-MAD's energies favour large dipoles more than r²SCAN's do, so it probably exaggerates differences between layers. The slab's free faces can set its gap. The melt's height is fixed by an assumed volume for each oxide, which the added thickness mostly repeats.", "note": "This is one small glass. Its step scatters from glass to glass by 0.6 to 1.2 V, depending on the layer, so only the mean of many is a prediction. A state's shares are of its weight inside VASP's PAW spheres, and another division would give other shares.", "zero_of_the_shifts": "The blank only adds HfO₂ to HfO₂, which should shift nothing, yet its vacuum step lies 0.26 ± 0.05 V from that of the stack with no layer, for an unknown cause. So the zero of these shifts is unsure by about that much, and those from the blank were mostly more negative than the measured ones.", "threshold_shift_of_all_cells_V": {"mean": -0.665, "standard_error": 0.073, "cells": 128, "mean_from_the_stack_with_no_layer": -0.4}, "r2SCAN": {"vacuum_step_hafnia_less_silica_eV": -1.798, "slab_gap_eV": 3.674, "highest_filled_state_shares": {"O": 0.73, "Si": 0.0, "Hf": 0.0, "Ra": 0.04, "Gd": 0.22}, "lowest_empty_state_shares": {"O": 0.14, "Si": 0.0, "Hf": 0.86, "Ra": 0.0, "Gd": 0.0}, "threshold_shift_V": 0.138, "largest_force_left_eV_per_angstrom": 0.305, "dopants": {"Gd": {"effective_coordination_number": 4.78, "oxygen_bond_angstrom": 2.249, "share_of_its_oxygens_on_Si": 0.55, "share_of_its_oxygens_on_Hf": 0.36}, "Ra": {"effective_coordination_number": 6.36, "oxygen_bond_angstrom": 2.782, "share_of_its_oxygens_on_Si": 0.21, "share_of_its_oxygens_on_Hf": 0.57}}, "Si_O_Si_bridges": 42, "oxygens_on_one_Si": 12, "O_O_bonds": 0}, "structure_from_the_learned_potentials": {"cell_angstrom": [10.5, 10.5, 29.0], "elements": "O O O O O O Si O O O O Si O Si O O O O O O Si Si O O O Si O O Si Si O O Si O O O Si Si O O O Si O Si O Si O O O O O Si Si Si O O Si Si O Si O Si O Si O O O Si O O O Si O Hf Hf O O Hf O Hf Hf O O Hf O O Hf O O O O O Hf Hf Hf O O O O O O Hf O Hf O O O Hf O Hf O Hf Hf Hf O O Hf O O O O O O Hf O O O O O O O O Hf O O O Hf Hf O O Hf Hf O O O O Ra O O Ra O O O Gd Gd Gd Gd O O O Gd O Gd", "tags": "0111001010010010101010111001010000101100101101000110011100100100110111011222112211222222211111112221222212221112211111212111122211211221212221111111111111111111111", "positions_angstrom": [[5.513, 0.102, 5.335], [9.506, 0.61, 9.476], [9.882, 6.145, 11.985], [2.264, 6.753, 13.902], [1.048, 9.253, 6.098], [4.401, 6.578, 8.223], [4.405, 3.477, 9.491], [0.268, 1.223, 5.294], [3.212, 2.813, 13.467], [9.171, 1.807, 7.28], [7.974, 6.078, 5.165], [1.946, 2.311, 12.639], [6.774, 4.021, 6.144], [9.333, 6.546, 7.907], [7.631, 1.617, 11.169], [2.059, 8.61, 8.412], [8.316, 9.436, 11.129], [5.366, 3.629, 8.225], [9.522, 6.515, 9.54], [2.837, 3.448, 8.785], [4.958, 7.785, 9.161], [8.251, 4.642, 5.944], [4.628, 4.76, 10.452], [8.196, 0.046, 14.789], [4.449, 8.352, 14.1], [6.03, 10.327, 8.349], [4.247, 4.987, 6.181], [6.184, 0.043, 9.896], [10.263, 1.562, 8.432], [2.183, 8.528, 10.04], [8.074, 7.434, 7.352], [4.642, 2.486, 5.926], [9.298, 1.867, 5.66], [9.106, 3.44, 5.222], [9.997, 0.738, 11.965], [2.879, 0.58, 5.834], [6.021, 1.191, 11.053], [0.261, 6.123, 10.634], [4.71, 0.629, 7.808], [7.489, 8.835, 5.239], [0.041, 9.289, 13.631], [4.408, 0.924, 6.218], [1.45, 7.172, 10.479], [0.67, 10.219, 12.403], [7.22, 0.104, 7.295], [3.864, 6.944, 13.646], [5.75, 8.758, 8.112], [9.016, 5.047, 7.333], [2.831, 7.26, 6.278], [2.025, 2.376, 11.015], [1.457, 9.565, 11.102], [1.318, 0.357, 6.214], [1.547, 7.996, 7.004], [1.574, 3.378, 9.83], [0.725, 3.258, 13.168], [1.064, 4.753, 10.482], [7.268, 7.373, 5.919], [4.265, 6.544, 6.601], [5.554, 0.554, 12.421], [5.257, 3.793, 6.613], [1.049, 0.831, 7.751], [5.431, 5.878, 11.295], [5.643, 7.14, 5.959], [7.098, 10.354, 5.683], [4.964, 2.257, 10.411], [6.001, 7.091, 10.234], [0.276, 7.023, 7.287], [8.778, 0.454, 10.914], [4.255, 6.619, 12.105], [0.242, 2.933, 9.071], [8.124, 0.929, 5.022], [9.088, 9.219, 14.551], [3.901, 2.286, 18.511], [0.544, 1.996, 23.548], [0.545, 7.251, 23.546], [5.797, 3.149, 23.969], [0.443, 10.376, 18.206], [5.769, 3.438, 18.599], [9.298, 8.401, 23.971], [9.296, 9.836, 22.442], [0.324, 1.067, 19.878], [9.617, 8.621, 16.03], [2.29, 8.398, 23.972], [7.544, 7.252, 23.551], [7.544, 0.747, 21.961], [4.044, 0.747, 21.959], [2.295, 4.585, 22.449], [5.795, 8.4, 23.978], [9.295, 5.958, 23.919], [9.216, 10.008, 20.173], [5.78, 4.77, 20.361], [2.565, 7.404, 19.673], [5.961, 8.699, 18.453], [2.067, 9.028, 18.568], [9.283, 9.061, 18.122], [9.345, 5.322, 20.232], [7.548, 3.473, 22.155], [4.045, 5.998, 21.964], [0.548, 5.99, 21.966], [2.171, 8.716, 16.674], [0.546, 3.464, 22.157], [4.044, 7.249, 23.55], [5.792, 0.709, 23.916], [2.294, 9.834, 22.441], [4.098, 9.759, 18.413], [0.545, 8.714, 22.148], [2.298, 5.956, 23.921], [5.796, 4.589, 22.445], [5.858, 2.044, 20.129], [4.212, 0.776, 19.828], [0.262, 7.806, 18.743], [5.794, 9.837, 22.447], [9.298, 4.587, 22.448], [7.466, 6.03, 19.8], [8.283, 3.3, 14.905], [7.144, 2.082, 17.917], [2.4, 3.796, 18.002], [5.864, 10.019, 20.254], [2.293, 3.146, 23.977], [0.085, 5.279, 15.038], [4.045, 3.472, 22.16], [0.832, 5.148, 18.124], [2.337, 4.87, 20.318], [4.065, 6.11, 19.967], [1.24, 2.532, 19.014], [9.294, 0.706, 23.915], [4.046, 8.72, 22.162], [0.544, 0.74, 21.963], [7.255, 4.842, 18.266], [9.139, 2.111, 19.789], [7.544, 5.999, 21.967], [5.454, 7.386, 17.064], [4.781, 5.632, 16.399], [9.295, 3.148, 23.974], [5.793, 5.958, 23.919], [5.411, 0.438, 15.421], [7.545, 2.003, 23.544], [0.701, 6.109, 19.806], [7.544, 8.72, 22.16], [2.293, 0.704, 23.913], [4.044, 1.999, 23.545], [7.537, 0.933, 19.713], [2.273, 10.403, 20.23], [4.209, 4.928, 18.359], [2.778, 5.61, 16.43], [5.47, 3.708, 16.486], [9.48, 3.576, 17.262], [8.088, 8.19, 13.733], [1.772, 0.716, 13.075], [2.962, 0.574, 15.574], [6.809, 5.6, 12.063], [4.518, 5.646, 14.44], [5.68, 7.314, 19.883], [6.154, 9.664, 13.921], [6.819, 1.982, 15.735], [2.222, 4.427, 14.568], [1.067, 7.131, 15.711], [7.482, 10.06, 18.081], [3.816, 8.498, 10.103], [7.945, 7.639, 18.693], [9.396, 4.376, 13.515], [1.937, 3.014, 16.284], [8.073, 7.392, 11.609]]}, "structure_after_r2SCAN": {"cell_angstrom": [10.5, 10.5, 29.0], "elements": "O O O O O O Si O O O O Si O Si O O O O O O Si Si O O O Si O O Si Si O O Si O O O Si Si O O O Si O Si O Si O O O O O Si Si Si O O Si Si O Si O Si O Si O O O Si O O O Si O Hf Hf O O Hf O Hf Hf O O Hf O O Hf O O O O O Hf Hf Hf O O O O O O Hf O Hf O O O Hf O Hf O Hf Hf Hf O O Hf O O O O O O Hf O O O O O O O O Hf O O O Hf Hf O O Hf Hf O O O O Ra O O Ra O O O Gd Gd Gd Gd O O O Gd O Gd", "tags": "0111001010010010101010111001010000101100101101000110011100100100110111011222112211222222211111112221222212221112211111212111122211211221212221111111111111111111111", "positions_angstrom": [[5.513, 0.102, 5.335], [9.529, 0.557, 9.469], [9.975, 6.209, 11.984], [2.745, 6.921, 14.254], [1.048, 9.253, 6.098], [4.401, 6.578, 8.223], [4.404, 3.503, 9.492], [0.268, 1.223, 5.294], [3.594, 2.882, 13.337], [9.171, 1.807, 7.28], [7.974, 6.078, 5.165], [2.244, 2.435, 12.62], [6.774, 4.021, 6.144], [9.333, 6.546, 7.907], [7.718, 1.738, 11.046], [2.059, 8.61, 8.412], [8.274, 9.591, 11.398], [5.366, 3.629, 8.225], [9.544, 6.566, 9.537], [2.837, 3.448, 8.785], [4.97, 7.781, 9.16], [8.251, 4.642, 5.944], [4.617, 4.802, 10.441], [8.705, 0.091, 14.826], [4.821, 8.669, 13.854], [6.03, 10.327, 8.349], [4.247, 4.987, 6.181], [6.226, 0.093, 9.886], [10.263, 1.562, 8.432], [2.226, 8.604, 10.03], [8.074, 7.434, 7.352], [4.642, 2.486, 5.926], [9.298, 1.867, 5.66], [9.106, 3.44, 5.222], [10.117, 0.866, 11.932], [2.879, 0.58, 5.834], [6.111, 1.285, 11.015], [0.303, 6.202, 10.607], [4.71, 0.629, 7.808], [7.489, 8.835, 5.239], [0.343, 9.378, 13.538], [4.408, 0.924, 6.218], [1.459, 7.289, 10.537], [0.841, 10.387, 12.346], [7.22, 0.104, 7.295], [4.255, 7.183, 13.724], [5.75, 8.758, 8.112], [9.016, 5.047, 7.333], [2.831, 7.26, 6.278], [2.121, 2.482, 11.004], [1.569, 9.732, 11.02], [1.318, 0.357, 6.214], [1.547, 7.996, 7.004], [1.581, 3.418, 9.817], [1.128, 3.452, 13.228], [1.087, 4.839, 10.368], [7.268, 7.373, 5.919], [4.265, 6.544, 6.601], [5.732, 0.746, 12.449], [5.257, 3.793, 6.613], [1.049, 0.831, 7.751], [5.454, 5.899, 11.295], [5.643, 7.14, 5.959], [7.098, 10.354, 5.683], [5.002, 2.301, 10.397], [6.002, 7.108, 10.233], [0.276, 7.023, 7.287], [8.844, 0.538, 10.949], [4.291, 6.579, 12.191], [0.234, 2.907, 9.126], [8.124, 0.929, 5.022], [9.556, 9.233, 14.613], [4.64, 2.611, 18.606], [1.295, 2.353, 23.553], [1.295, 7.608, 23.551], [6.548, 3.506, 23.974], [1.182, 10.662, 18.226], [6.496, 3.756, 18.67], [10.049, 8.757, 23.976], [10.046, 10.192, 22.447], [1.085, 1.377, 19.886], [10.211, 8.775, 16.102], [3.04, 8.755, 23.977], [8.295, 7.609, 23.556], [8.294, 1.103, 21.966], [4.794, 1.103, 21.964], [3.045, 4.942, 22.454], [6.546, 8.757, 23.983], [10.046, 6.315, 23.924], [9.957, 10.315, 20.195], [6.52, 5.115, 20.399], [3.273, 7.711, 19.694], [6.678, 9.002, 18.405], [2.81, 9.335, 18.587], [10.0, 9.373, 18.14], [10.081, 5.661, 20.218], [8.298, 3.83, 22.16], [4.795, 6.354, 21.969], [1.298, 6.346, 21.971], [2.915, 8.85, 16.765], [1.297, 3.82, 22.162], [4.794, 7.605, 23.555], [6.542, 1.065, 23.921], [3.044, 10.19, 22.446], [4.829, 10.054, 18.463], [1.295, 9.07, 22.153], [3.048, 6.313, 23.926], [6.547, 4.946, 22.45], [6.587, 2.354, 20.202], [4.963, 1.076, 19.855], [0.979, 8.081, 18.709], [6.545, 10.194, 22.452], [10.049, 4.944, 22.453], [8.184, 6.376, 19.809], [8.861, 3.393, 15.088], [7.898, 2.414, 18.073], [3.181, 4.004, 17.956], [6.627, 10.337, 20.268], [3.043, 3.502, 23.982], [0.673, 5.354, 15.234], [4.796, 3.828, 22.165], [1.638, 5.528, 18.088], [3.073, 5.21, 20.362], [4.788, 6.431, 19.973], [1.946, 2.884, 19.076], [10.044, 1.063, 23.92], [4.796, 9.077, 22.166], [1.294, 1.096, 21.968], [7.915, 5.22, 18.28], [9.892, 2.386, 19.876], [8.294, 6.356, 21.972], [6.173, 7.66, 17.073], [5.555, 5.84, 16.424], [10.046, 3.505, 23.979], [6.543, 6.315, 23.924], [6.003, 0.506, 15.474], [8.296, 2.359, 23.549], [1.454, 6.415, 19.813], [8.294, 9.077, 22.165], [3.044, 1.06, 23.918], [4.794, 2.355, 23.55], [8.27, 1.246, 19.764], [3.02, 10.729, 20.268], [4.956, 5.239, 18.413], [3.563, 5.615, 16.479], [6.184, 3.916, 16.567], [10.162, 3.869, 17.439], [8.514, 8.151, 13.912], [1.949, 0.864, 13.028], [3.488, 0.605, 15.321], [6.85, 5.63, 12.03], [5.228, 6.1, 14.524], [6.38, 7.639, 19.844], [6.653, 9.856, 13.816], [7.541, 1.933, 15.928], [2.78, 4.538, 14.598], [1.671, 7.089, 16.241], [8.214, 10.402, 18.042], [3.848, 8.523, 10.096], [8.657, 8.006, 18.759], [9.872, 4.584, 13.717], [2.637, 3.128, 16.33], [8.138, 7.421, 11.752]]}, "run_times": ["melt and quench of 2 cells with the learned potential PET-MAD, 64 runs (163 atoms): 2,218 to 5,334 s each on 4 vCPUs (AMD EPYC, Intel Xeon).", "r²SCAN relaxation in VASP, 128 runs (163 atoms): 1,166 to 4,806 s each on 16 vCPUs (AMD EPYC, Intel Xeon).", "HSE06 single point in VASP, 4 runs (163 atoms): 1,309 to 2,585 s each on 16 vCPUs (AMD EPYC, Intel Xeon)."]}